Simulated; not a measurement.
{"formula": "Cu2Cd0.333Mg0.667SiSe4", "space_group": "Pmn2_1", "property": "random alloy", "of": {"alloy": "Cu2Cd1-xMgxSiSe4", "x": 0.667}, "method": {"name": "r²SCAN on a special quasirandom cell of 96 atoms, at 0 K and without the entropy of mixing; the gap is HSE06's without spin–orbit coupling, self-consistent on one k-point, plus what a dense mesh adds in the end members, and with degenerate band edges averaged", "program": "The DFT code, and icet 4.0 for the arrangement", "known_error": "In our tests on 80 compounds of Cu or Ag, HSE06 missed the measured gap by 0.35 eV on average, and was usually too narrow."}, "notes": ["The gap with spin–orbit coupling is HSE06's, less the 0.02 eV that the coupling takes from the end members' gaps in r²SCAN, in proportion.", "In our tests two codes' mixing energies differed by up to 1.3 meV per atom, which here would be 0.05 eV in the interaction parameter.", "The cell holds only 4 Cd atoms, so it is a rough stand-in for a random alloy, above all for the bowing.", "The distances are means over each shared site's 4 nearest atoms.", "The formation energy is relative to fcc Cu, hcp Cd, hcp Mg, diamond Si and trigonal Se."], "values": {"band_gap_eV": 1.91, "band_gap_with_spin_orbit_eV": 1.89, "gap_type": "direct", "valence_top_at": "Γ", "conduction_bottom_at": "Γ", "bowing_at_this_x_eV": 0.09, "end_members_gaps_in_this_structure_eV": {"Cu2CdSiSe4": 1.57, "Cu2MgSiSe4": 2.1}, "mixing_energy_meV_per_atom": 0.3, "interaction_parameter_eV_per_shared_site": 0.01, "formation_energy_eV_per_atom": -0.585, "density_g_per_cm3": 4.93, "volume_Å3_per_atom": 22.11, "volume_above_vegards_law_percent": 0.0, "mean_nearest_neighbour_distances_Å": {"Cd–Se": 2.66, "Mg–Se": 2.59}}, "structure": {"cell": {"a": 7.976, "b": 6.79, "c": 6.534}, "sites": [["Cu", "4b", 0.2521, 0.1763, 0], [{"Cd": 0.333, "Mg": 0.667}, "2a", 0, 0.6532, 0.009], ["Si", "2a", 0, 0.3232, 0.5082], ["Se", "2a", 0, 0.2998, 0.1565], ["Se", "2a", 0, 0.6473, 0.6087], ["Se", "4b", 0.2302, 0.1585, 0.6331]], "relaxed_in": "r²SCAN", "starting_structure": "one between the relaxed Cu2CdSiSe4 and Cu2MgSiSe4, both begun in the structure of Cu2CdSiSe4, which is a calculated one from the Materials Project"}, "ground_state": {"method": "r²SCAN", "program": "dft", "energy_above_hull_meV_per_atom": 10}, "notes_on_the_results": {"notes": ["Among measured and predicted phases the hull is of Cu3SiSe4 (I-42m), Cu2CdSiSe4 (Pmn2_1), Mg2SiSe4 (Pnma) and Cu, and lies 10 meV per atom below the end members in this structure, from which the mixing energy is taken.", "The structure is the supercell's average, in Cu2CdSiSe4's symmetry, and the atoms lie up to 0.06 Å from its sites. A learned potential took the relaxation's first steps, and DFT finished it."]}, "run_times": {"this_property": ["r²SCAN single point, 3 runs (16 atoms): from 34 s (120 k-points) to 53 s (128 k-points) on 4 vCPUs (AMD EPYC), summing to 2.1 min.", "r²SCAN relaxation (16 atoms, 54 k-points, 5 steps): 16 s on 16 vCPUs (AMD EPYC).", "r²SCAN single point with band energies (16 atoms, 72 k-points, bands at 93 k-points): 30 s on 16 vCPUs (AMD EPYC).", "r²SCAN single point with band energies (16 atoms, 72 k-points, bands at 4 k-points): 37 s on 4 vCPUs (AMD EPYC).", "The learned potential PET-MAD, first guess at the structure, which DFT may not use (16 atoms): 10 s on 4 vCPUs (AMD EPYC).", "r²SCAN single point, 4 runs (16 atoms): from 29 s (48 k-points) to 40 s (120 k-points) on 4 vCPUs (AMD EPYC), summing to 2.3 min.", "r²SCAN relaxation (16 atoms, 36 k-points, 4 steps): 24 s on 4 vCPUs (AMD EPYC).", "r²SCAN relaxation (96 atoms, 2×2×2 k-mesh, 4 steps): 2.5 min on 16 vCPUs (AMD EPYC).", "r²SCAN single point with band energies, 2 runs: 15 s (16 atoms, 36 k-points, bands at 66 k-points) and 39 s (96 atoms, 1 k-point, bands at 2 k-points) on 16 vCPUs (AMD EPYC).", "r²SCAN single point with band energies, 3 runs (16 atoms): from 13 s (6 k-points, bands at 3 k-points) to 17 s (36 k-points, bands at 4 k-points) on 4 vCPUs (AMD EPYC), summing to 43 s.", "The learned potential PET-MAD, relaxations of the shaken end members, with the choice of their supercell (96 atoms): 62 s on 4 vCPUs (AMD EPYC).", "HSE06 single point with band energies, 4 runs (16 atoms, bands at 3 k-points): from 34 s (6 k-points) to 70 s (54 k-points) on 16 vCPUs (AMD EPYC), summing to 3.2 min.", "icet and the learned potential PET-MAD, search for a special quasirandom structure, and its relaxation to start DFT from (96 atoms): 42 s on 4 vCPUs (AMD EPYC).", "r²SCAN+SOC single point with band energies, 2 runs (16 atoms, 6 k-points, bands at 3 k-points): 38 to 39 s each on 4 vCPUs (AMD EPYC).", "HSE06 single point with unfolded bands (96 atoms, 1 k-point, bands at 2 k-points): 28 min on 32 vCPUs (AMD EPYC).", "Together these used 18 vCPU-hours.", "Its runs, timed or not, include those on its pure end members."]}}